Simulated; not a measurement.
{"material": "amorphous SiO₂/largely crystalline HfO₂ with an oxide layer of 50% Ge and 50% Ti", "family": "dipole layers between amorphous silica and largely crystalline hafnia", "design": {"dopant": "Ge", "codopant": "Ti", "share": 50}, "added_cations_1e14_per_cm2": {"Ge": 3.63, "Ti": 3.63}, "method": "Learned potentials made this structure. NEP89 quenched the two films, and PET-MAD relaxed them, and then, with every mass set to 25 u, melted the middle of the stack at 5000 K, held it at 3200 K for 4.5 ps, cooled it to 1400 K in 9 ps and then to 100 K, and relaxed it. r²SCAN at 500 eV (PAW, Γ point, dipole correction) then relaxed it for up to 12 steps, towards 0.12 eV/Å. Atoms tagged 0 stayed where the potentials put them, and those tagged 2 moved as one body. The undoped stacks' and crystalline oxides' values were calculated beforehand in the DFT code, with the same PAW files. A threshold shift is the vacuum step of a blank, which is the same stack with a layer of HfO₂, less this stack's.", "check_against_measurements": "This method missed its check: for six elements, differences between mean shifts were 0.32 V off, where 0.25 was allowed and predicting no change gives 0.44. That supports a large change's direction, and not its size. The other quantities are unchecked. No measured shift was compared for Ge. Measured with Ti alone, in other stacks: about +0.25 V for 1 nm of its oxide (Maeng et al., Applied Physics Letters 96, 082905, 2010).", "limits": "There is no silicon channel, gate metal or fixed charge, and the layer was put at the interface by hand. The potentials have no explicit long-range electrostatics. PET-MAD's energies favour large dipoles more than r²SCAN's do, so it probably exaggerates differences between layers. The slab's free faces can set its gap. The melt's height is fixed by an assumed volume for each oxide, which the added thickness mostly repeats.", "note": "This is one small glass. Its step scatters from glass to glass by 0.6 to 1.2 V, depending on the layer, so only the mean of many is a prediction. A state's shares are as the DFT code divides it among the atoms, and another division would give other shares.", "zero_of_the_shifts": "The blank only adds HfO₂ to HfO₂, which should shift nothing, yet its vacuum step lies 0.26 ± 0.05 V from that of the stack with no layer, for an unknown cause. So the zero of these shifts is unsure by about that much, and those from the blank were mostly more negative than the measured ones. This layer's mean shift is negative from the blank and positive from the stack with no layer, so the calculation doesn't show which way it moves a threshold.", "threshold_shift_of_all_cells_V": {"mean": -0.12, "standard_error": 0.07, "cells": 124, "mean_from_the_stack_with_no_layer": 0.134}, "r2SCAN": {"vacuum_step_hafnia_less_silica_eV": -1.295, "slab_gap_eV": 2.866, "highest_filled_state_shares": {"Si": 0.0, "O": 0.95, "Hf": 0.05, "Ti": 0.0, "Ge": 0.0}, "lowest_empty_state_shares": {"Si": 0.0, "O": 0.19, "Hf": 0.02, "Ti": 0.79, "Ge": 0.0}, "threshold_shift_V": -0.727, "largest_force_left_eV_per_angstrom": 0.092, "dopants": {"Ge": {"effective_coordination_number": 4.04, "oxygen_bond_angstrom": 1.768, "share_of_its_oxygens_on_Si": 0.07, "share_of_its_oxygens_on_Hf": 0.71}, "Ti": {"effective_coordination_number": 3.97, "oxygen_bond_angstrom": 1.842, "share_of_its_oxygens_on_Si": 0.53, "share_of_its_oxygens_on_Hf": 0.47}}, "Si_O_Si_bridges": 40, "oxygens_on_one_Si": 16, "O_O_bonds": 0}, "structure_from_the_learned_potentials": {"cell_angstrom": [10.5, 10.5, 29.0], "elements": "Si O Si O Si O Si Si O O O Si O Si O O O Si O O O O Si O Si O O O O Si O O O O O O Si Si Si Si Si O O O O O Si O O O O O O O O O Si O O O Si Si O O O Si O Si O O Si Si O O Hf Hf O O Hf O Hf O O O O Hf Hf O Hf O Hf O O Hf O O O O O Hf O Hf O O O O Hf O O O O Hf O O Hf O O Hf Hf O O Hf O Hf Hf O Hf O O O Hf O O O Hf O O O O O O Hf Hf O Ti Ge Ge O O O O O O O Ge O Ti Ti O O Ge Ti O O O O O O", "tags": "010100001111110111111101100110010010111010000111100000100001010011010010121221122121122112221112211121211111221211112211122212121221221222121222111111111111111111111111", "positions_angstrom": [[3.743, 9.258, 7.254], [6.796, 2.863, 11.72], [0.996, 9.025, 6.412], [4.015, 1.276, 10.66], [5.669, 6.847, 7.42], [3.729, 0.395, 7.467], [1.188, 6.043, 6.093], [9.689, 3.949, 5.862], [8.042, 9.441, 12.646], [1.443, 7.673, 10.295], [0.776, 2.931, 11.94], [8.729, 1.233, 9.295], [10.392, 6.656, 12.064], [1.354, 3.93, 10.815], [6.398, 7.084, 8.845], [4.91, 2.82, 13.989], [6.175, 1.72, 16.661], [5.853, 4.115, 14.302], [0.181, 4.54, 9.887], [8.9, 0.022, 10.379], [5.839, 4.983, 12.914], [2.395, 3.161, 9.833], [3.985, 4.706, 6.214], [1.078, 0.319, 15.182], [4.662, 1.399, 17.188], [5.349, 4.508, 5.288], [6.988, 3.467, 7.122], [8.871, 2.587, 10.174], [2.466, 0.941, 12.679], [10.188, 5.199, 8.527], [9.614, 4.097, 7.489], [0.079, 10.298, 12.587], [8.946, 6.193, 8.812], [3.477, 3.138, 6.453], [2.052, 5.273, 11.439], [4.702, 2.614, 8.534], [6.05, 4.284, 11.452], [7.381, 7.966, 12.456], [3.952, 2.734, 9.957], [4.295, 1.884, 7.15], [8.407, 2.839, 11.696], [2.595, 9.152, 6.105], [4.532, 5.652, 7.465], [8.241, 4.316, 5.156], [0.747, 9.041, 8.023], [4.636, 3.924, 10.8], [1.465, 6.775, 11.632], [7.783, 7.537, 10.935], [2.225, 7.414, 12.924], [8.18, 1.117, 6.118], [0.695, 7.567, 5.746], [9.844, 1.242, 8.127], [0.072, 10.287, 5.924], [0.232, 5.026, 5.275], [1.82, 10.305, 10.165], [2.716, 5.594, 5.689], [6.854, 4.629, 5.971], [5.634, 1.477, 6.338], [7.288, 1.22, 8.529], [8.941, 4.2, 12.354], [9.772, 1.103, 6.476], [9.104, 10.457, 12.001], [5.046, 8.304, 6.917], [3.22, 8.6, 8.647], [6.994, 5.126, 10.445], [7.595, 6.468, 9.735], [6.85, 6.189, 6.48], [1.764, 8.907, 9.307], [0.929, 5.877, 7.704], [10.278, 2.436, 5.678], [2.951, 0.218, 11.268], [7.044, 1.832, 7.033], [6.835, 9.436, 17.579], [3.112, 3.077, 21.831], [0.279, 1.246, 18.493], [1.863, 6.569, 23.418], [5.966, 4.823, 23.841], [8.186, 8.13, 15.924], [3.217, 10.297, 19.658], [0.716, 4.82, 23.844], [1.863, 3.071, 23.417], [3.874, 6.274, 17.867], [8.361, 3.07, 21.832], [1.848, 4.615, 19.541], [0.858, 8.312, 16.343], [9.775, 8.319, 22.313], [7.113, 3.071, 23.418], [9.609, 4.794, 20.071], [3.227, 3.081, 19.688], [0.718, 8.32, 23.838], [4.525, 8.323, 22.313], [5.64, 10.073, 22.028], [4.296, 4.789, 20.236], [1.556, 7.163, 14.826], [9.342, 10.08, 17.886], [0.718, 1.322, 23.84], [8.36, 6.574, 21.831], [4.297, 1.359, 20.281], [0.2, 5.61, 14.555], [3.237, 6.428, 19.696], [3.159, 4.825, 23.79], [7.784, 6.285, 19.655], [0.389, 6.568, 22.028], [2.771, 5.786, 15.461], [3.855, 8.357, 20.075], [1.538, 9.978, 18.176], [7.939, 9.855, 19.782], [9.763, 8.804, 20.101], [0.391, 3.072, 22.027], [3.109, 10.07, 21.83], [9.967, 2.755, 14.981], [9.776, 4.819, 22.314], [6.998, 1.12, 19.708], [7.013, 4.476, 19.715], [0.962, 3.772, 15.806], [7.352, 3.692, 14.713], [8.41, 1.325, 23.789], [1.862, 10.07, 23.415], [0.559, 1.609, 13.453], [4.31, 0.025, 18.013], [1.843, 1.474, 19.714], [9.776, 1.322, 22.314], [5.967, 1.321, 23.843], [7.111, 6.572, 23.416], [8.004, 2.787, 19.728], [3.16, 8.321, 23.788], [0.084, 8.313, 18.329], [3.16, 1.323, 23.783], [7.055, 8.163, 20.025], [8.407, 4.822, 23.786], [4.525, 4.823, 22.314], [9.614, 1.401, 20.148], [8.411, 8.322, 23.79], [8.36, 10.073, 21.832], [8.004, 2.36, 16.015], [5.639, 3.072, 22.029], [3.11, 6.572, 21.831], [5.968, 8.324, 23.84], [5.815, 8.05, 12.85], [0.387, 10.07, 22.028], [8.869, 2.524, 17.836], [4.528, 1.321, 22.312], [7.114, 10.072, 23.419], [5.639, 6.574, 22.026], [2.149, 9.944, 16.157], [8.229, 9.788, 16.491], [6.671, 7.753, 16.861], [8.06, 6.857, 13.449], [4.712, 0.024, 13.782], [4.065, 2.712, 17.923], [2.114, 2.735, 14.451], [1.315, 6.995, 19.186], [0.439, 5.067, 17.217], [8.884, 1.537, 12.586], [4.332, 6.099, 16.245], [5.284, 4.807, 15.639], [9.415, 5.707, 13.214], [4.265, 8.898, 13.334], [1.136, 2.447, 17.248], [3.596, 1.0, 15.924], [0.339, 5.383, 18.913], [3.66, 1.589, 14.135], [9.381, 6.713, 18.435], [8.393, 0.528, 15.354], [5.276, 7.554, 15.8], [2.986, 8.757, 14.964], [3.664, 9.332, 11.68], [6.713, 6.434, 17.914]]}, "structure_after_r2SCAN": {"cell_angstrom": [10.5, 10.5, 29.0], "elements": "Si O Si O Si O Si Si O O O Si O Si O O O Si O O O O Si O Si O O O O Si O O O O O O Si Si Si Si Si O O O O O Si O O O O O O O O O Si O O O Si Si O O O Si O Si O O Si Si O O Hf Hf O O Hf O Hf O O O O Hf Hf O Hf O Hf O O Hf O O O O O Hf O Hf O O O O Hf O O O O Hf O O Hf O O Hf Hf O O Hf O Hf Hf O Hf O O O Hf O O O Hf O O O O O O Hf Hf O Ti Ge Ge O O O O O O O Ge O Ti Ti O O Ge Ti O O O O O O", "tags": "010100001111110111111101100110010010111010000111100000100001010011010010121221122121122112221112211121211111221211112211122212121221221222121222111111111111111111111111", "positions_angstrom": [[3.743, 9.258, 7.254], [6.903, 2.863, 11.73], [0.996, 9.025, 6.412], [4.06, 1.278, 10.623], [5.669, 6.847, 7.42], [3.729, 0.395, 7.467], [1.188, 6.043, 6.093], [9.689, 3.949, 5.862], [8.133, 9.41, 12.66], [1.426, 7.664, 10.258], [0.888, 2.895, 11.906], [8.732, 1.231, 9.296], [10.434, 6.667, 12.076], [1.395, 3.941, 10.79], [6.398, 7.084, 8.845], [5.184, 2.772, 14.029], [6.565, 1.636, 16.479], [6.14, 4.072, 14.292], [0.205, 4.543, 9.879], [8.904, 0.025, 10.385], [5.978, 4.96, 12.925], [2.447, 3.205, 9.8], [3.985, 4.706, 6.214], [1.416, 0.289, 15.114], [5.073, 1.338, 17.037], [5.349, 4.508, 5.288], [6.988, 3.467, 7.122], [8.925, 2.583, 10.159], [2.59, 0.846, 12.642], [10.188, 5.199, 8.527], [9.614, 4.097, 7.489], [0.157, 10.276, 12.544], [8.946, 6.193, 8.812], [3.477, 3.138, 6.453], [2.081, 5.285, 11.425], [4.702, 2.614, 8.534], [6.127, 4.264, 11.457], [7.502, 7.924, 12.45], [3.985, 2.748, 9.96], [4.295, 1.884, 7.15], [8.516, 2.845, 11.695], [2.595, 9.152, 6.105], [4.532, 5.652, 7.465], [8.241, 4.316, 5.156], [0.747, 9.041, 8.023], [4.694, 3.885, 10.852], [1.491, 6.787, 11.603], [7.865, 7.516, 10.922], [2.29, 7.462, 12.846], [8.18, 1.117, 6.118], [0.695, 7.567, 5.746], [9.844, 1.242, 8.127], [0.072, 10.287, 5.924], [0.232, 5.026, 5.275], [1.842, 10.308, 10.146], [2.716, 5.594, 5.689], [6.854, 4.629, 5.971], [5.634, 1.477, 6.338], [7.288, 1.22, 8.529], [9.09, 4.213, 12.303], [9.772, 1.103, 6.476], [9.165, 10.452, 11.999], [5.046, 8.304, 6.917], [3.22, 8.6, 8.647], [7.016, 5.116, 10.418], [7.605, 6.466, 9.726], [6.85, 6.189, 6.48], [1.765, 8.909, 9.296], [0.929, 5.877, 7.704], [10.278, 2.436, 5.678], [3.029, 0.18, 11.202], [7.044, 1.832, 7.033], [7.364, 9.413, 17.504], [3.69, 3.065, 21.732], [0.82, 1.201, 18.413], [2.441, 6.557, 23.318], [6.544, 4.812, 23.742], [8.691, 8.085, 15.846], [3.771, 10.272, 19.55], [1.295, 4.808, 23.744], [2.442, 3.059, 23.318], [4.269, 6.354, 17.723], [8.94, 3.059, 21.732], [2.404, 4.587, 19.429], [1.255, 8.296, 16.273], [10.353, 8.307, 22.214], [7.692, 3.06, 23.319], [10.18, 4.776, 19.968], [3.791, 3.065, 19.591], [1.297, 8.308, 23.738], [5.104, 8.311, 22.214], [6.219, 10.061, 21.928], [4.85, 4.78, 20.116], [1.848, 7.095, 14.769], [9.865, 10.057, 17.814], [1.297, 1.31, 23.741], [8.938, 6.562, 21.732], [4.845, 1.337, 20.169], [0.469, 5.584, 14.498], [3.784, 6.419, 19.599], [3.738, 4.813, 23.69], [8.318, 6.284, 19.573], [0.967, 6.556, 21.928], [3.241, 5.846, 15.242], [4.412, 8.342, 19.98], [2.059, 9.938, 18.084], [8.46, 9.851, 19.698], [10.291, 8.784, 20.028], [0.969, 3.06, 21.928], [3.688, 10.059, 21.73], [10.263, 2.768, 14.892], [10.354, 4.808, 22.215], [7.535, 1.121, 19.646], [7.555, 4.484, 19.68], [1.292, 3.756, 15.687], [7.666, 3.664, 14.611], [8.989, 1.313, 23.69], [2.44, 10.058, 23.315], [0.736, 1.55, 13.398], [4.811, -0.028, 17.884], [2.394, 1.453, 19.587], [10.354, 1.31, 22.214], [6.546, 1.31, 23.744], [7.69, 6.56, 23.317], [8.536, 2.789, 19.64], [3.739, 8.31, 23.689], [0.6, 8.274, 18.281], [3.738, 1.311, 23.683], [7.581, 8.162, 19.958], [8.986, 4.811, 23.687], [5.104, 4.811, 22.215], [10.156, 1.405, 20.036], [8.989, 8.31, 23.69], [8.938, 10.061, 21.733], [8.376, 2.329, 15.917], [6.218, 3.06, 21.93], [3.689, 6.56, 21.732], [6.547, 8.312, 23.741], [5.916, 7.975, 12.769], [0.965, 10.059, 21.928], [9.246, 2.556, 17.704], [5.106, 1.31, 22.212], [7.692, 10.06, 23.319], [6.218, 6.562, 21.927], [2.513, 9.892, 16.049], [8.758, 9.742, 16.417], [7.163, 7.732, 16.789], [8.165, 6.819, 13.458], [4.92, 0.031, 13.552], [4.502, 2.654, 17.781], [2.387, 2.714, 14.328], [1.843, 6.983, 19.149], [1.058, 5.148, 17.097], [8.982, 1.536, 12.584], [4.754, 6.158, 16.111], [5.666, 4.778, 15.656], [9.547, 5.676, 13.255], [4.411, 8.904, 13.164], [1.508, 2.456, 17.13], [3.944, 0.939, 15.822], [0.906, 5.372, 18.814], [3.905, 1.563, 14.047], [9.902, 6.69, 18.336], [8.89, 0.501, 15.292], [5.766, 7.573, 15.728], [3.323, 8.714, 14.841], [3.78, 9.287, 11.507], [7.226, 6.413, 17.846]]}, "run_times": ["melt and quench of 2 cells with the learned potential PET-MAD, 64 runs (168 atoms): 2,103 to 5,665 s each on 4 vCPUs (AMD EPYC, Intel Xeon).", "r²SCAN relaxation, 126 runs (168 atoms): 106 to 608 s each on 16 vCPUs (AMD EPYC, Intel Xeon).", "HSE06 single point, 4 runs (168 atoms): 455 to 755 s each on 16 vCPUs (AMD EPYC)."]}